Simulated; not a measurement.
{"formula": "La2Pt4Ge3As", "space_group": "P-4m2", "property": "electric field gradients and quadrupole couplings", "method": {"name": "r²SCAN", "program": "dft", "known_error": "In our tests on 74 crystals, 83 quadrupole couplings of various elements lay typically 10% from the measured ones, and within 25% four times in five, though small ones can be far off."}, "notes": ["The gradients are for atoms at rest. Vzz is the tensor's principal value of largest size. A coupling is the size of eQVzz/h, for the isotope's tabulated quadrupole moment Q (Stone, IAEA, INDC(NDS)-0833, 2021). A site's number counts its element's sites in the structure's order.", "Spin–orbit coupling is left out, which can move the gradients at and beside Pt. In our tests it moved some heavy elements' by next to nothing, and Bi's in Bi₂Se₃ by over half."], "caution": "Some of these results are doubtful; see the notes after them.", "values": {"sites": {"La": {"Vzz_1e21_V_per_m2": -2.5, "asymmetry": 0.35, "isotope": "139La", "quadrupole_coupling_size_MHz": 12.4, "highest_NQR_line_MHz": 2.63}, "Pt1": {"Vzz_1e21_V_per_m2": null}, "Pt2": {"Vzz_1e21_V_per_m2": null}, "Pt3": {"Vzz_1e21_V_per_m2": null}, "Ge1": {"Vzz_1e21_V_per_m2": -8.46, "asymmetry": 0.0, "isotope": "73Ge", "quadrupole_coupling_size_MHz": 40.1, "highest_NQR_line_MHz": 6.68}, "Ge2": {"Vzz_1e21_V_per_m2": 0.89, "asymmetry": 0.75, "isotope": "73Ge", "quadrupole_coupling_size_MHz": 4.21, "highest_NQR_line_MHz": 0.668}, "As": {"Vzz_1e21_V_per_m2": -6.82, "asymmetry": 0.0, "Vzz_axis": "along c", "isotope": "75As", "quadrupole_coupling_size_MHz": 51.3, "highest_NQR_line_MHz": 25.6}}}, "structure": {"cell": {"a": 4.451, "c": 9.89}, "sites": [["La", "2g", 0, 0.5, 0.2527], ["Pt", "1a", 0, 0, 0], ["Pt", "1b", 0.5, 0.5, 0], ["Pt", "2g", 0, 0.5, 0.6207], ["Ge", "1c", 0.5, 0.5, 0.5], ["Ge", "2g", 0, 0.5, 0.8728], ["As", "1d", 0, 0, 0.5]], "relaxed_in": "r²SCAN", "starting_structure": "a calculated one from the Alexandria database"}, "ground_state": {"method": "r²SCAN", "program": "dft", "energy_above_hull_meV_per_atom": 36, "magnetic_order": "none"}, "notes_on_the_results": {"notes": ["In 10²¹ V/m², Vzz comes out as −1.17 (asymmetry 0.00) at Pt1, −2.87 (asymmetry 0.00) at Pt2 and +6.48 (asymmetry 0.16) at Pt3. That isn't given as a value, since it's what is left of large parts that cancel, on which our codes have disagreed.", "By Löwdin's projections, As's p orbital along the axis of Vzz holds 1.25 electrons, and the two across it 1.13 each on average. These counts move charge from anions to cations, so they compare only between sites with like neighbours, and to about 0.03 electron. In our tests an imbalance of under 0.2 electron followed the gradient poorly.", "At La, Ge1 and Ge2, a coarser mesh of k-points may change the gradient by up to a quarter, or by 0.04 × 10²¹ V/m² where it is small."]}, "run_times": {"this_property": ["r²SCAN single point with electric field gradients (10 atoms, 1,944 k-points): 37 s on 16 vCPUs (AMD EPYC).", "r²SCAN single point with electric field gradients (10 atoms, 968 k-points): 50 s on 4 vCPUs (AMD EPYC).", "r²SCAN single point (10 atoms, 432 k-points): 46 s on 4 vCPUs (AMD EPYC).", "Together these used 16 vCPU-minutes."]}}